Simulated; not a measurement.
{"formula": "ZnFe2O4", "space_group": "Fd-3m", "property": "the optical frequencies, with the atoms that move in each", "method": {"name": "lattice dynamics at Γ, starting from the crystal as relaxed in LAK", "program": "VASP 6.6.1", "run_in": "LAK", "as_run": ["VASP calculated the vibrations at Γ from displacements in LAK, for the relaxed crystal, in its magnetic order and averaged over that order's domains."], "in_general": "The harmonic frequencies at the zone centre of the primitive cell are calculated in the ground state's own method and magnetic order, for a metal or an insulator. They leave out the longitudinal shift, anharmonicity and the rest of the zone, so they can't show that a crystal is stable. Against 15 or more crystals' measurements, r²SCAN's and HSE06's highest frequency was typically 2 or 3% off, more if soft. Our DFT code gives the force constants, or VASP the forces on displaced atoms, from which our own scripts take them. The scripts impose the crystal's symmetry and the acoustic sum rule, and find the modes."}, "notes": ["VASP calculated the vibrations at Γ from displacements in LAK, for the relaxed crystal, in its magnetic order and averaged over that order's domains."], "values": {"lowest_optical_vibration_at_Γ_in_cm⁻¹": 113, "highest_vibration_at_Γ_without_the_longitudinal_shift_in_cm⁻¹": 653}, "structure": {"origin_choice": 2, "cell": {"a": 8.512}, "sites": [["Zn", "8a", 0.125, 0.125, 0.125], ["Fe", "16d", 0.5, 0.5, 0.5], ["O", "32e", 0.2605, 0.2605, 0.2605]], "relaxed_in": "LAK", "starting_structure": "a measured one from the Crystallography Open Database"}, "notes_on_the_results": {"notes": ["Optical vibrations at Γ in cm⁻¹, each with the element that has the largest share of its kinetic energy: 113 (×3, 96% Fe), 165 (×3, 51% Zn), 176 (×3, 94% Zn), 200 (×2, 100% Fe), 289 (×3, 52% O), 304 (×3, 100% O), 336 (×2, 100% O), 340 (×3, 96% O), 343 (×3, 63% Fe), 407 (97% Fe), 433 (×3, 95% O), 470 (×2, 100% O), 508 (×3, 86% O), 559 (×3, 99% O), 631 (97% O), 653 (100% O). In a polar crystal these are the transverse frequencies.", "Each element's frequency in cm⁻¹, if one of its atoms moved in every primitive cell, all in step, with the other atoms held, as a root mean square over sites and directions: Zn 198, Fe 250 and O 431. The root mean square of all the frequencies at Γ, with the three acoustic ones as zero, is 360 cm⁻¹."]}, "run_times": {"this_calculation": ["VASP, LAK forces in one displaced cell for Γ phonons, 20 runs (28 atoms, 72 k-points, spin-polarised): 27 to 80 min each on 16 vCPUs, summing to 18 h."]}}